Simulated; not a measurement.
{"series": "Permittivity and gap: rutile TiO₂ with n times 1 Lu for Ti and 1 interstitial H, in the lowest arrangement found, stress-free", "what_changes": "the share", "about": "These values are gathered from the members' own records, and the series may have further members that aren't given here. A pair of members is compared in the methods that have both. The methods disagree on it if two put it in opposite orders, each by more than any stated margin, and it's otherwise too close to tell if one is within that margin. Signs are counted likewise. A percentage is null where the mean size is within the margin. Agreement between methods doesn't show that they're right.", "quantities": [{"quantity": "1000 over the mean static permittivity", "methods_and_checks": [{"for": ["n = 0"], "about": "DFT in VASP at 0 K, in small ordered cells, from structures that the learned potential PET-MAD proposed. Each functional has its own relaxations. A ferroelectric cell's permittivity is that of one frozen domain. So a dopant or strain that makes it more polar can lower it here, and yet raise it at room temperature, by bringing the Curie point nearer. No such permittivity has a check against measurements. Of the checks against measurements that bear on such cells, r²SCAN+rVV10 passed 1 and missed 2, as the members' records say. Undoped rutile TiO₂ is much too soft here. Its permittivity in r²SCAN+rVV10 is about 270 along a and 440 along c, against a measured 90 and 167 at room temperature, and 115 and 251 at 4 K (Samara and Peercy). So it probably turns polar too readily with strain or dopants. In PBEsol even the stress-free crystal distorts, by its vibration at (½, ½, ¼), which the real one doesn't."}, {"for": ["n = 1 in 16 formula units, Ti₁₅LuHO₃₂", "n = 1 in 8 formula units, Ti₇LuHO₁₆"], "about": "DFT in VASP at 0 K, in small ordered cells, from structures that the learned potential PET-MAD proposed. Each functional has its own relaxations. A ferroelectric cell's permittivity is that of one frozen domain. So a dopant or strain that makes it more polar can lower it here, and yet raise it at room temperature, by bringing the Curie point nearer. No such permittivity has a check against measurements. Of the checks against measurements that bear on such cells, r²SCAN+rVV10 passed 1 and missed 3, as the members' records say. It missed the check of changes with doping and alloying. A doped cell is one arrangement in one shape of cell, either of which can decide the sign of a change. Undoped rutile TiO₂ is much too soft here. Its permittivity in r²SCAN+rVV10 is about 270 along a and 440 along c, against a measured 90 and 167 at room temperature, and 115 and 251 at 4 K (Samara and Peercy). So it probably turns polar too readily with strain or dopants. In PBEsol even the stress-free crystal distorts, by its vibration at (½, ½, ¼), which the real one doesn't."}], "members": [{"member": "n = 0", "note": "Its own record lists a doubt.", "r²SCAN+rVV10": 3.1, "PBEsol": 2.1, "LDA": 4.1}, {"member": "n = 1 in 16 formula units, Ti₁₅LuHO₃₂", "note": "By formal charges, its ions' shifts give a polarisation in µC/cm² of 6.2 in r²SCAN+rVV10, 8.8 in PBEsol and 4.7 in the LDA. Its own record lists a doubt.", "r²SCAN+rVV10": 4.6, "PBEsol": 4.3, "LDA": 5.4}, {"member": "n = 1 in 8 formula units, Ti₇LuHO₁₆", "note": "By formal charges, its ions' shifts give a polarisation in µC/cm² of 13.5 in r²SCAN+rVV10, 14.8 in PBEsol and 11.3 in the LDA.", "r²SCAN+rVV10": 13.5, "PBEsol": 12.6, "LDA": 13.6}], "agreement": {"margin": 0.4, "all methods": {"on_each_member's_sign": {"agree": 3, "disagree": 0}, "on_each_pair's_order": {"agree": 3, "disagree": 0}}, "PBEsol against r²SCAN+rVV10": {"on_each_member's_sign": {"agree": 3, "disagree": 0}, "on_each_pair's_order": {"agree": 3, "disagree": 0}, "mean_difference": -0.733, "mean_absolute_difference_as_percent_of_the_mean_size": 10.4, "mean_absolute_difference_in_changes_between_members_as_percent_of_their_mean_size": 6.7}, "LDA against r²SCAN+rVV10": {"on_each_member's_sign": {"agree": 3, "disagree": 0}, "on_each_pair's_order": {"agree": 3, "disagree": 0}, "mean_difference": 0.633, "mean_absolute_difference_as_percent_of_the_mean_size": 9.0, "mean_absolute_difference_in_changes_between_members_as_percent_of_their_mean_size": 8.7}}}, {"quantity": "the permittivity between fields of ±1 MV/cm along the most polarisable axis", "methods_and_checks": [{"for": ["n = 0"], "about": "DFT in VASP at 0 K, in small ordered cells, from structures that the learned potential PET-MAD proposed. Each functional has its own relaxations. Of the checks against measurements that bear on such cells, r²SCAN+rVV10 passed none and missed 1, as the members' records say."}, {"for": ["n = 1 in 16 formula units, Ti₁₅LuHO₃₂", "n = 1 in 8 formula units, Ti₇LuHO₁₆"], "about": "DFT in VASP at 0 K, in small ordered cells, from structures that the learned potential PET-MAD proposed. Each functional has its own relaxations. Of the checks against measurements that bear on such cells, r²SCAN+rVV10 passed none and missed 1, as the members' records say. A doped cell is one arrangement in one shape of cell, either of which can decide the sign of a change."}], "members": [{"member": "n = 0", "note": "Its own record lists a doubt.", "r²SCAN+rVV10": 304.0, "PBEsol": 415.0, "LDA": 272.0}, {"member": "n = 1 in 16 formula units, Ti₁₅LuHO₃₂", "note": "The field switches it in PBEsol. Its own record lists a doubt.", "r²SCAN+rVV10": 256.0, "PBEsol": 327.0, "LDA": 223.0}, {"member": "n = 1 in 8 formula units, Ti₇LuHO₁₆", "r²SCAN+rVV10": 78.6, "PBEsol": 88.1, "LDA": 81.1}], "agreement": {"margin": 8.2, "all methods": {"on_each_member's_sign": {"agree": 3, "disagree": 0}, "on_each_pair's_order": {"agree": 3, "disagree": 0}}, "PBEsol against r²SCAN+rVV10": {"on_each_member's_sign": {"agree": 3, "disagree": 0}, "on_each_pair's_order": {"agree": 3, "disagree": 0}, "mean_difference": 63.8, "mean_absolute_difference_as_percent_of_the_mean_size": 30.0, "mean_absolute_difference_in_changes_between_members_as_percent_of_their_mean_size": 45.0}, "LDA against r²SCAN+rVV10": {"on_each_member's_sign": {"agree": 3, "disagree": 0}, "on_each_pair's_order": {"agree": 3, "disagree": 0}, "mean_difference": -20.8, "mean_absolute_difference_as_percent_of_the_mean_size": 10.6, "mean_absolute_difference_in_changes_between_members_as_percent_of_their_mean_size": 15.7}}}, {"quantity": "the gap, in eV", "methods_and_checks": [{"for": ["n = 0"], "about": "DFT in VASP at 0 K, in small ordered cells, from structures that the learned potential PET-MAD proposed. Each functional has its own relaxations, but for the hybrids and any G₀W₀, which are on the r²SCAN+rVV10 structures. Of the checks against measurements that bear on such cells, HSE06 passed 1 and missed none, as the members' records say."}, {"for": ["n = 1 in 16 formula units, Ti₁₅LuHO₃₂", "n = 1 in 8 formula units, Ti₇LuHO₁₆"], "about": "DFT in VASP at 0 K, in small ordered cells, from structures that the learned potential PET-MAD proposed. Each functional has its own relaxations, but for the hybrids and any G₀W₀, which are on the r²SCAN+rVV10 structures. Of the checks against measurements that bear on such cells, HSE06 passed 1 and missed none, as the members' records say. A doped cell is one arrangement in one shape of cell, either of which can decide the sign of a change."}], "members": [{"member": "n = 0", "note": "Its own record lists a doubt.", "r²SCAN+rVV10": 2.21, "PBEsol": 1.87, "LDA": 1.84, "HSE06": 3.4, "dielectric-dependent hybrid": 3.0, "G₀W₀": 3.56}, {"member": "n = 1 in 16 formula units, Ti₁₅LuHO₃₂", "note": "Its own record lists a doubt.", "r²SCAN+rVV10": 2.29, "PBEsol": 1.96, "LDA": 1.94, "HSE06": 3.49, "dielectric-dependent hybrid": 3.18}, {"member": "n = 1 in 8 formula units, Ti₇LuHO₁₆", "r²SCAN+rVV10": 2.55, "PBEsol": 2.2, "LDA": 2.16, "HSE06": 3.74, "dielectric-dependent hybrid": 3.55}], "agreement": {"margin": 0.02, "all methods": {"on_each_member's_sign": {"agree": 3, "disagree": 0}, "on_each_pair's_order": {"agree": 3, "disagree": 0}}, "PBEsol against r²SCAN+rVV10": {"on_each_member's_sign": {"agree": 3, "disagree": 0}, "on_each_pair's_order": {"agree": 3, "disagree": 0}, "mean_difference": -0.34, "mean_absolute_difference_as_percent_of_the_mean_size": 14.5, "mean_absolute_difference_in_changes_between_members_as_percent_of_their_mean_size": 5.9}, "LDA against r²SCAN+rVV10": {"on_each_member's_sign": {"agree": 3, "disagree": 0}, "on_each_pair's_order": {"agree": 3, "disagree": 0}, "mean_difference": -0.37, "mean_absolute_difference_as_percent_of_the_mean_size": 15.7, "mean_absolute_difference_in_changes_between_members_as_percent_of_their_mean_size": 11.8}, "HSE06 against r²SCAN+rVV10": {"on_each_member's_sign": {"agree": 3, "disagree": 0}, "on_each_pair's_order": {"agree": 3, "disagree": 0}, "mean_difference": 1.19, "mean_absolute_difference_as_percent_of_the_mean_size": 50.8, "mean_absolute_difference_in_changes_between_members_as_percent_of_their_mean_size": 2.9}, "dielectric-dependent hybrid against r²SCAN+rVV10": {"on_each_member's_sign": {"agree": 3, "disagree": 0}, "on_each_pair's_order": {"agree": 3, "disagree": 0}, "mean_difference": 0.893, "mean_absolute_difference_as_percent_of_the_mean_size": 38.0, "mean_absolute_difference_in_changes_between_members_as_percent_of_their_mean_size": 61.8}}}]}